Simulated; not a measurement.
{"formula": "Ca4HfN4", "space_group": "P-1", "property": "relaxed structure and formation energy", "method": {"name": "r²SCAN", "program": "dft", "known_error": "On compounds other than oxides and halides in our tests, it missed measured formation enthalpies by 0.06 eV per atom and volumes by 1.6% on average. Its competing phases and elements may have used one too. Put on one zero, their energies agreed within 0.13 meV per atom in nine of ten, but about one magnetic run in fifty ended in another state."}, "notes": ["A learned potential took the relaxation's first steps, and DFT finished it. No distortion of lower symmetry was looked for, except any that an order of spins or orbitals brings, so the crystal may be unstable against one.", "The values with spin–orbit coupling rest on a further run, with no atom moved. All the others leave it out.", "The hull is built from a list of measured and predicted phases of these elements, in the same method. Most of those were relaxed by a learned potential and then loosely by DFT, which in a few left the potential's cell as it was.", "In our tests the cohesive energies of 22 transition metals missed by 0.4 eV per atom on average, and a compound carries its elements' errors in proportion.", "A label such as Ca1 counts that element's sites, in the structure's order.", "The formation energy is relative to fcc Ca, hcp Hf and N₂ molecules.", "Our list of phases has no other structure of this formula, so none was compared.", "The relaxed crystal is itself among the listed phases, one from the Materials Project.", "The gap in r²SCAN is typically 20 to 30% too narrow, by our tests."], "structure": {"cell": {"a": 6.095, "b": 6.099, "c": 9.253, "alpha": 84.8, "beta": 70.78, "gamma": 68.45}, "sites": [["Ca", "2i", 0.0407, 0.2462, 0.4032], ["Ca", "2i", 0.2639, 0.2444, 0.9924], ["Ca", "2i", 0.3099, 0.7311, 0.8075], ["Ca", "2i", 0.4505, 0.2635, 0.5738], ["Hf", "2i", 0.1062, 0.7192, 0.2367], ["N", "2i", 0.0741, 0.4878, 0.802], ["N", "2i", 0.1848, 0.0155, 0.6159], ["N", "2i", 0.3029, 0.5141, 0.3779], ["N", "2i", 0.3061, 0.8459, 0.0477]], "relaxed_in": "r²SCAN", "before_relaxation": {"source": "a calculated one from the Materials Project", "space_group": "P-1", "cell": {"a": 6.105, "b": 6.11, "c": 9.271, "alpha": 84.79, "beta": 70.8, "gamma": 68.44}, "sites": [["Ca", "2i", 0.0414, 0.2462, 0.403], ["Ca", "2i", 0.2638, 0.2443, 0.9925], ["Ca", "2i", 0.3102, 0.7307, 0.8075], ["Ca", "2i", 0.4504, 0.2636, 0.5743], ["Hf", "2i", 0.1057, 0.7193, 0.237], ["N", "2i", 0.074, 0.4871, 0.8018], ["N", "2i", 0.1845, 0.0159, 0.6163], ["N", "2i", 0.3021, 0.5147, 0.3777], ["N", "2i", 0.3054, 0.8451, 0.0484]]}}, "values": {"formation_energy_eV_per_atom": -1.353, "energy_above_hull_meV_per_atom": 0, "cohesive_energy_eV_per_atom": 5.11, "band_gap_eV": 1.63, "gap_is_direct": false, "least_direct_gap_eV": 1.73, "density_g_per_cm3": 4.34, "volume_Å3_per_atom": 16.77, "magnetic_order": "none", "formation_energy_with_spin_orbit_eV_per_atom": -1.353, "band_gap_with_spin_orbit_eV": 1.63, "least_direct_gap_with_spin_orbit_eV": 1.72, "dimensions_of_bonding": 3, "is_polar": false, "nearest_neighbours_Å": {"Hf–N": 2.05, "Ca–N": 2.37}, "neighbours": {"Ca1 and Ca4": "5 N at 2.45 to 2.62 Å [CaN₅ square pyramid]", "Ca2 and Ca3": "4 N at 2.37 to 2.50 Å [CaN₄, with angles of 89 to 126°]", "Hf": "4 N (1 at 2.05, 1 at 2.07 and 2 at 2.08 Å) [HfN₄ tetrahedron, angles 102 to 117°]", "N1, N2 and N3": "1 Hf at 2.07 to 2.08 Å and 5 Ca at 2.43 to 2.62 Å", "N4": "1 Hf at 2.05 Å and 3 Ca (1 at 2.37 and 2 at 2.38 Å)"}, "shortest_distances_of_other_pairs_Å": {"Ca–Hf": 3.16, "Ca–Ca": 3.25}, "lowest_mixture_of_other_formulas": [{"formula": "Ca3N2", "space_group": "Ia-3", "share_of_atoms": 0.556, "formation_energy_eV_per_atom": -0.953, "structure_is_from": "the Materials Project"}, {"formula": "CaHfN2", "space_group": "R-3m", "share_of_atoms": 0.444, "formation_energy_eV_per_atom": -1.818, "structure_is_from": "the Materials Project"}], "energy_above_that_mixture_meV_per_atom": -16}, "notes_on_the_results": {"notes": ["Through its 4 to 5 N, each Ca shares edges with 2 to 7 Ca and 0 to 2 Hf, and corners with 6 to 8 Ca (Ca–N–Ca 85 to 171°) and 1 to 4 Hf. Through its 4 N, Hf shares edges with 3 Ca, and corners with 12 Ca.", "No moments survive from a start with parallel spins.", "The band gap is indirect, from the zone-boundary point k = (0.5, 0.5, 0.5) to Γ. The least direct gap lies at Γ. Here k is in the reciprocal axes of the conventional cell."]}, "run_times": {"relaxation_and_ground_state": ["The learned potential PET-MAD, first guess at the structure, which DFT may not use (18 atoms): 16 s on 4 vCPUs (Intel Xeon).", "r²SCAN single point, 2 runs (18 atoms): 9 s (32 k-points, spin-polarised) and 16 s (140 k-points) on 16 vCPUs (AMD EPYC).", "r²SCAN single point (18 atoms, 24 k-points): 18 s on 4 vCPUs (Intel Xeon Platinum 8375C).", "r²SCAN relaxation (18 atoms, 32 k-points, 6 steps): 12 s on 16 vCPUs (AMD EPYC).", "r²SCAN single point with band energies, 2 runs (18 atoms, 32 k-points): 9 s (bands at 29 k-points) and 11 s (bands at 145 k-points) on 16 vCPUs (AMD EPYC).", "r²SCAN+SOC single point with band energies (18 atoms, 24 k-points, bands at 13 k-points): 15 s on 16 vCPUs (AMD EPYC).", "Together these used 21 vCPU-minutes."]}}